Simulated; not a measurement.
{"formula": "LaTiSn3", "space_group": "P6_3/mmc", "property": "relaxed structure and formation energy", "method": {"name": "r²SCAN", "program": "dft", "known_error": "On alloys and other crystals with few anions or none in our tests, it missed measured formation enthalpies by 0.05 eV per atom and volumes by 1.5% on average. Its competing phases and elements may have used any of our builds. Put on one zero, their energies agreed within 0.13 meV per atom in nine of ten, but about one magnetic run in fifty ended in another state."}, "notes": ["A learned potential took the relaxation's first steps, and DFT finished it. No distortion of lower symmetry was looked for, except any that an order of spins or orbitals brings, so the crystal may be unstable against one.", "The values with spin–orbit coupling rest on a further run, with no atom moved. All the others leave it out.", "The hull is built from a list of measured and predicted phases of these elements, in the same method. Most of those were relaxed by a learned potential and then loosely by DFT, which in a few left the potential's cell as it was.", "In our tests the cohesive energies of 22 transition metals missed by 0.4 eV per atom on average, and a compound carries its elements' errors in proportion.", "The states at the Fermi level are averaged over about 0.1 eV.", "Our list of phases has no other structure of this formula, so none was compared.", "r²SCAN puts grey tin, the reference for Sn, about 0.1 eV per atom too far below white tin, the metal (against the real difference in Mehl et al., arXiv:2010.07168). So a metal's formation energy can be about 0.1 eV too high for each Sn atom, as our fit to measured intermetallics also finds, with a wide scatter. That changes its energy above the hull only where elemental Sn is a competing phase."], "values": {"formation_energy_eV_per_atom": -0.595, "energy_above_hull_meV_per_atom": 0, "cohesive_energy_eV_per_atom": 4.27, "band_gap_eV": 0.0, "states_at_fermi_level_per_eV_per_atom": 0.29, "unenhanced_sommerfeld_coefficient_mJ_per_K2_per_mol_of_atoms": 0.68, "density_g_per_cm3": 7.04, "volume_Å3_per_atom": 25.6, "magnetic_order": "none", "formation_energy_with_spin_orbit_eV_per_atom": -0.597, "band_gap_with_spin_orbit_eV": 0.0, "states_at_fermi_level_with_spin_orbit_per_eV_per_atom": 0.29, "dimensions_of_bonding": 3, "is_polar": false, "nearest_neighbours_Å": {"Ti–Sn": 2.77, "La–Sn": 3.47}, "neighbours": {"La": "12 Sn (6 at 3.47 and 6 at 3.53 Å) [distorted anticuboctahedron]", "Ti": "6 Sn at 2.77 Å and 2 Ti at 3.10 Å", "Sn": "2 Ti at 2.77 Å, 2 Sn at 2.93 Å and 4 La (2 at 3.47 and 2 at 3.53 Å)"}, "lowest_mixture_of_other_formulas": [{"formula": "La2Sn5", "space_group": "Cmmm", "share_of_atoms": 0.42, "formation_energy_eV_per_atom": -0.641, "structure_is_from": "the Materials Project"}, {"formula": "Ti6Sn5", "space_group": "P6_3/mmc", "share_of_atoms": 0.367, "formation_energy_eV_per_atom": -0.397, "structure_is_from": "the Materials Project"}, {"formula": "La3Sn5", "space_group": "Fdd2", "share_of_atoms": 0.213, "formation_energy_eV_per_atom": -0.801, "structure_is_by_analogy": true}], "energy_above_that_mixture_meV_per_atom": -9}, "structure": {"cell": {"a": 6.905, "c": 6.2}, "sites": [["La", "2c", "1/3", "2/3", 0.25], ["Ti", "2a", 0, 0, 0], ["Sn", "6h", 0.808, 0.616, 0.25]], "relaxed_in": "r²SCAN", "before_relaxation": {"source": "a calculated one from the Alexandria database", "space_group": "P6_3/mmc", "cell": {"a": 6.939, "c": 6.173}, "sites": [["La", "2c", "1/3", "2/3", 0.25], ["Ti", "2a", 0, 0, 0], ["Sn", "6h", 0.8083, 0.6166, 0.25]]}}, "notes_on_the_results": {"notes": ["The formation energy is relative to double hcp La, ω-Ti (lower in r²SCAN than its usual form) and grey Sn.", "The relaxed crystal is itself among the listed phases, one built by analogy with a form of LaTiGe₃.", "No lower state came from starting with parallel or opposed spins.", "Its electrons could fill whole bands, but these overlap the next by at least 0.89 eV."]}, "run_times": {"relaxation_and_ground_state": ["The learned potential PET-MAD, first guess at the structure, which DFT may not use (10 atoms): 16 s on 4 vCPUs (AMD EPYC).", "r²SCAN single point, 9 runs: from 10 s (10 atoms, 150 k-points, light settings) to 30 s (20 atoms, 75 k-points, spin-polarised, light settings) on 4 vCPUs (AMD EPYC), summing to 2.4 min.", "r²SCAN single point, 3 runs (20 atoms, 108 k-points, spin-polarised, light settings): 16 to 19 s each on 16 vCPUs (AMD EPYC), summing to 53 s.", "r²SCAN relaxation (10 atoms, 6×6×6 k-mesh, 5 steps): 9 s on 16 vCPUs (AMD EPYC).", "r²SCAN single point with band energies (10 atoms, 252 k-points, bands at 102 k-points): 12 s on 16 vCPUs (AMD EPYC).", "r²SCAN single point with density of states (10 atoms, 5×5×5 k-mesh, 10×10×10 k-mesh for the density of states): 20 s on 4 vCPUs (AMD EPYC).", "r²SCAN+SOC single point with density of states (10 atoms, 5×5×5 k-mesh, 10×10×10 k-mesh for the density of states): 18 s on 16 vCPUs (AMD EPYC).", "Together these used 37 vCPU-minutes."]}}